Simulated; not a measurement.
{"formula": "Na2Se3", "space_group": "Pnma", "property": "point defect", "of": {"defect": "interstitial H"}, "method": {"name": "HSE06 supercell at one k-point, with the atoms held where r²SCAN left them after a search in PBEsol, and corrected for its size", "program": "VASP 6.6.1, with our DFT code for the band gap and the permittivities, and pydefect 0.10.1 for the correction"}, "notes": ["Charges from +1 to −1 were calculated, in a supercell of 80 atoms whose images lie 11.9 Å apart. There, at one mean-value k-point, away from Γ, VASP relaxed twelve defect structures with PBEsol, and then, with r²SCAN, the best at each charge that the defect held. A relaxation stops, often at its first step in the second functional, once it is predicted to gain under 4 meV more in the first or 8 meV in the second, and that gain is counted. One that runs out of steps may have up to 50 meV left. The size correction (after Kumagai and Oba) uses a static permittivity of 6.0 to 18.8 by axis.", "Only its likeliest places were calculated, so a lower one may have been missed. Only the nearest neighbours are listed, so longer bonds may be left out."], "caution": "The crystal's structure or ground state is in some doubt; see the notes after the results.", "structure": {"cell": {"a": 14.012, "b": 8.409, "c": 4.204}, "sites": [["Na", "8d", 0.1216, 0.0265, 0.2003], ["Se", "4c", 0.0204, 0.25, 0.647], ["Se", "4c", 0.2455, 0.25, 0.843], ["Se", "4c", 0.3813, 0.25, 0.197]], "relaxed_in": "r²SCAN", "starting_structure": "a guess, made by putting other elements into another crystal's structure, and relaxing or resizing it with learned potentials"}, "values": {"host_band_gap_eV": 1.4, "stable_charges": [1, -1], "transition_levels": [{"charges": "+1/-1", "above_valence_band_eV": 0.63, "below_conduction_band_eV": 0.77}]}, "ground_state": {"method": "r²SCAN", "program": "our DFT code", "energy_above_hull_meV_per_atom": 0, "magnetic_order": "none"}, "notes_on_the_results": {"notes": ["VASP then ran HSE06 on four of the defect's structures and on the perfect cell, with the atoms held. Those are the states that were stable in r²SCAN or might become so, and the hybrid hasn't tested any other charge. The valence-band top is the perfect cell's highest level, moved by r²SCAN's step from its k-point to the true top, and the gap of 1.4 eV is HSE06's by our DFT code.", "As the Fermi level rises through the gap, the defect's charge goes from +1 to −1. (+1/−1) lies 0.63 eV above the valence-band top and 0.77 eV below the conduction-band bottom. It takes more than one electron at once (negative U), and there the charge 0 lies 0.24 eV higher.", "Counting from the valence-band top, the study from r²SCAN's energies, in the same gap, has (+1/−1) at 0.55 eV.", "At a charge of +1, it has 1 Se at 1.50 Å. At a charge of −1, it has 1 Se at 1.51 Å, and one Se atom has moved 1.4 Å away from it.", "The remaining notes are on the crystal's structure and ground state.", "Learned potentials relaxed some other structures of this formula and put them higher, and DFT didn't calculate them, so one may still be lower.", "At its size, the gap in r²SCAN is typically 20 to 40% too narrow, by our tests, and can be under half the real one."], "on_the_method": {"known_error": "This sort of defect wasn't checked systematically, but donors' levels deeper than 0.1 eV were 0.3 eV from measured ones on average, and anion vacancies' 0.5 eV."}}, "run_times": {"this_property": ["Our DFT code, r²SCAN single point (20 atoms, 30 k-points): 29 s on 4 vCPUs (Intel Xeon).", "Our DFT code, HSE06 single point with band energies (20 atoms, 32 k-points, bands at 2 k-points): 2.7 min on 32 vCPUs (Intel Xeon).", "Our DFT code, r²SCAN single point with band energies (20 atoms, 42 k-points, bands at 4 k-points): 45 s on 4 vCPUs (Intel Xeon).", "Our DFT code, r²SCAN DFPT Γ-point phonons, permittivity and Born charges with their ground state (20 atoms, 48 k-points, further k-points of its own for the field's response): 3.3 min on 16 vCPUs (Intel Xeon).", "Our DFT code, r²SCAN DFPT Γ-point phonons with their ground state (20 atoms, 180 k-points): 4.6 min on 16 vCPUs (Intel Xeon).", "pydefect, finite-size charge corrections, 26 runs: 2 to 6 s each on 4 vCPUs (AMD EPYC), summing to 97 s.", "Its runs, timed or not, include those on the perfect crystal, and the semilocal search for the defect's structures."]}}